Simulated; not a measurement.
{"formula": "Na4CoPoO6", "space_group": "P2/c", "property": "relaxed structure and formation energy", "method": {"name": "r²SCAN+U (U = 2.3 eV on Co)", "program": "our DFT code", "known_error": "On oxides and halides with a U in our tests, it missed measured formation enthalpies by 0.03 eV per atom and volumes by 1% on average."}, "notes": ["DFT took every step of the relaxation. No distortion of lower symmetry was looked for, except any that an order of spins or orbitals brings, so the crystal may be unstable against one.", "The values with spin–orbit coupling rest on a further run, with no atom moved and the spins started along c. All the others leave it out. In our tests on six compounds, our DFT code and VASP differed by 0.01 eV per atom on average in the coupling's effect on the formation energy.", "The hull is built from a list of measured and predicted phases of these elements, in the same method. Most of those were relaxed by a learned potential and then loosely by DFT, which in a few left the potential's cell as it was.", "The energies of the metals with a U, and of O₂, F₂ and Cl₂, each have a shift that is fitted to measured formation enthalpies.", "The density takes Po's mass number as 209.", "A label such as Na1 counts that element's sites, in the structure's order.", "Our list of phases has no other structure of this formula, so none was compared.", "Nearly all the compounds of Po from which the hull is built are copies of like elements' compounds, so a missing competing phase is likelier than usual.", "Polonium has no stable isotope, so this crystal is radioactive.", "In our tests on oxides, the gap in r²SCAN with a U missed measured ones by 0.5 eV on average, and was about as often too wide as too narrow.", "r²SCAN+U can choose the wrong magnetic order, or give one to a crystal that really has none."], "caution": "Some of these results are doubtful; see the notes after them.", "values": {"formation_energy_eV_per_atom": -1.54, "energy_above_hull_meV_per_atom": 24, "band_gap_eV": 1.19, "gap_is_direct": false, "least_direct_gap_eV": 1.23, "density_g_per_cm3": 5.22, "volume_Å3_per_atom": 12.09, "magnetic_order": "ferromagnetic", "kind_of_order_is_decided_in_this_method": false, "net_moment_μB_per_formula_unit": 3.0, "formation_energy_with_spin_orbit_eV_per_atom": -1.481, "band_gap_with_spin_orbit_eV": 1.21, "dimensions_of_bonding": 3, "is_polar": false, "nearest_neighbours_Å": {"Po–O": 2.03, "Co–O": 2.1, "Na–O": 2.28}, "neighbours": {"Na1 and Na4": "6 O at 2.34 to 2.42 Å [NaO₆ octahedron, angles 77 to 102°]", "Na2": "6 O (2 at 2.28, 2 at 2.54 and 2 at 2.56 Å) [NaO₆ octahedron, uneven bonds, angles 75 to 99°]", "Na3": "6 O (2 at 2.30, 2 at 2.40 and 2 at 2.54 Å) [NaO₆ octahedron, uneven bonds, angles 79 to 102°]", "Co": "6 O (2 at 2.10, 2 at 2.16 and 2 at 2.20 Å) [CoO₆ octahedron, angles 81 to 99°]", "Po": "6 O (2 at 2.03, 2 at 2.07 and 2 at 2.11 Å) [PoO₆ octahedron, angles 84 to 93°]", "O1": "1 Po at 2.03 Å and 5 Na at 2.28 to 2.54 Å", "O2": "1 Po at 2.11 Å, 2 Co at 2.16 and 2.20 Å and 3 Na (1 at 2.39, 1 at 2.40 and 1 at 2.42 Å)", "O3": "1 Po at 2.07 Å, 1 Co at 2.10 Å and 4 Na at 2.34 to 2.56 Å"}, "shortest_distances_of_other_pairs_Å": {"Na–Na": 3.04, "Co–Po": 3.19, "Co–Co": 3.21, "Na–Po": 3.23, "Na–Co": 3.24}, "lowest_mixture_of_other_formulas": [{"formula": "Na4PoO5", "space_group": "P-1", "share_of_atoms": 0.417, "formation_energy_eV_per_atom": -1.574, "structure_is_by_analogy": true}, {"formula": "NaCoO2", "space_group": "R-3m", "share_of_atoms": 0.333, "formation_energy_eV_per_atom": -1.532, "structure_is_from": "the Materials Project"}, {"formula": "Na2PoO3", "space_group": "P2_1/c", "share_of_atoms": 0.25, "formation_energy_eV_per_atom": -1.589, "structure_is_by_analogy": true}], "energy_above_that_mixture_meV_per_atom": 24}, "structure": {"cell": {"a": 5.725, "b": 9.699, "c": 5.539, "beta": 109.33}, "sites": [["Na", "2e", 0, 0.0718, 0.25], ["Na", "2e", 0, 0.4226, 0.25], ["Na", "2e", 0, 0.7583, 0.25], ["Na", "2f", 0.5, 0.5827, 0.25], ["Co", "2f", 0.5, 0.9163, 0.25], ["Po", "2f", 0.5, 0.2465, 0.25], ["O", "4g", 0.27, 0.391, 0.0299], ["O", "4g", 0.2935, 0.0847, 0.022], ["O", "4g", 0.2912, 0.2312, 0.4905]], "relaxed_in": "r²SCAN+U (U = 2.3 eV on Co)", "before_relaxation": {"source": "a guess, made by putting other elements into another crystal's structure, with its cell estimated from like compounds, by learned potentials and a fit to DFT's volumes", "space_group": "P2/c", "cell": {"a": 5.761, "b": 9.818, "c": 5.397, "beta": 108.32}, "sites": [["Na", "2e", 0, 0.0689, 0.25], ["Na", "2e", 0, 0.409, 0.25], ["Na", "2e", 0, 0.7636, 0.25], ["Na", "2f", 0.5, 0.5798, 0.25], ["Co", "2f", 0.5, 0.9169, 0.25], ["Po", "2f", 0.5, 0.2432, 0.25], ["O", "4g", 0.2787, 0.3815, 0.038], ["O", "4g", 0.2999, 0.0868, 0.0331], ["O", "4g", 0.3011, 0.231, 0.4811]]}}, "notes_on_the_results": {"notes": ["The lowest orders that were compared lie within 1 meV per magnetic atom of each other, so in this method the crystal would order only below about 10 K, if at all, unless other pairs of spins couple more strongly.", "Through its 6 O, each Na shares edges with 6 to 10 Na, 0 to 4 Co and 2 to 3 Po, and corners with 2 to 6 Na (Na–O–Na 164 to 167°), 0 to 2 Co and 0 to 2 Po. Through its 6 O, Co shares edges with 7 Na, 2 Co and 3 Po, and corners with 6 Na. Through its 6 O, Po shares edges with 9 Na and 3 Co, and corners with 6 Na.", "The formation energy is relative to bcc Na, Co's fitted energy, simple cubic Po and O₂'s fitted energy.", "The relaxed crystal is itself among the listed phases, one built by analogy with a form of Na₄CoTeO₆.", "The magnetic order is undecided, since the lowest states are too close to rank with confidence.", "Occupations of the d shells' natural orbitals, out of 1 for each spin, with U = 2.3 eV on Co: Co, majority 1.00 × 3, 0.99 × 2 and minority 0.98 × 2, 0.14, 0.11, 0.04.", "The electrons with a U may settle in several states, and this is the lowest that a search found in this cell.", "The band gap is indirect, from a point near k = (0.33, 0, −0.33) to Γ. Both edges of the gap belong to the majority spin. The least direct gap within one spin lies at Γ. Here k is in the reciprocal axes of the conventional cell."]}, "run_times": {"relaxation_and_ground_state": ["Our DFT code, r²SCAN+U single point, 14 runs: from 21 s (24 atoms, 40 k-points, spin-polarised) to 2.8 min (48 atoms, 72 k-points, spin-polarised) on 16 vCPUs, summing to 16 min.", "Our DFT code, r²SCAN+U single point, 8 runs (24 atoms, light settings): from 30 s (18 k-points) to 1.9 min (18 k-points, spin-polarised) on 4 vCPUs (Intel Xeon), summing to 11 min.", "Our DFT code, r²SCAN+U search for the lowest filling of the orbitals, 3 runs (24 atoms, 12 k-points, spin-polarised, light settings): 40 s to 14 min each on 4 vCPUs (Intel Xeon), summing to 17 min.", "Our DFT code, r²SCAN+U relaxation, 4 runs (24 atoms): from 70 s (144 k-points, 2 steps) to 26 min (90 k-points, spin-polarised, 11 steps) on 16 vCPUs (Intel Xeon), summing to 34 min.", "Our DFT code, r²SCAN+U relaxation, with its SCF unconverged (24 atoms, 90 k-points, spin-polarised, 2 steps): 6.5 min on 16 vCPUs (Intel Xeon).", "Our DFT code, r²SCAN+U single point with band energies, 3 runs (24 atoms, spin-polarised): from 27 s (144 k-points, bands at 15 k-points) to 61 s (144 k-points, bands at 89 k-points) on 16 vCPUs, summing to 1.9 min.", "Our DFT code, r²SCAN+U+SOC single point with band energies (24 atoms, 18 k-points, bands at 16 k-points): 4.2 min on 16 vCPUs (Intel Xeon).", "Together these used 19 vCPU-hours."]}}